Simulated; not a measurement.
{"material": "amorphous Hf₅₂Zr₃₁Si₁₇ oxide", "nominal_atomic_percent": {"Hf": 17.33, "O": 66.67, "Si": 5.67, "Zr": 10.33}, "how_its_cells_were_made": "The learned potential PET-MAD-S 1.6 cooled 6 melts of about 100 atoms (starting temperature 4200 to 4500 K) at 92 to 99 K/ps, with its pressure corrected to DFT's, to 45% of their starting temperature, and then to 300 K in a few ps. VASP, in r²SCAN+rVV10 without spin, then relaxed each glass's atoms and volume at 0 K. Springs kept the hot anions from pairing. So fast a quench leaves more disorder than a real glass has, and the composition may really crystallise or unmix.", "cells": 6, "density": {"method": "The volume that VASP's r²SCAN+rVV10 gave after the learned potential's quench.", "known_error": "It was 4% from the measured density (root mean square) in 45 oxide glasses and dense films.", "g_per_cm3": 6.95}, "thermal_conductivity": {"method": "Calculated by the harmonic theory of Allen and Feldman, in r²SCAN+rVV10 without spin, by our plane-wave PAW DFT code. That relaxed each cell's atoms again at its volume, to 0.003 eV/Å, and found its force constants by perturbation theory, at 500 eV and Γ. They were interpolated to 4×4×4 wavevectors, with the long-ranged forces of the Born charges. A mode's diffusivity sums its couplings to the others by the heat flux, and we gave that sum's delta function a Gaussian's standard deviation of 1.1 to 1.2 meV, which is four spacings of the lower half of the modes. The modes have Bose–Einstein statistics, and the structure is frozen at every temperature. Anharmonicity, the long free paths of sound waves, any electrons' heat and a film's interfaces are left out.", "known_error": "It usually reads low, and it failed its check on films. For about 55 bulk oxide glasses at room temperature, it gave a median 0.8 of the measured value, and 0.65 to 1.1 for eight in ten. About a quarter of those were measured as diffusivities, which we multiplied by our own heat capacities. For 19 oxide and nitride films the median was 0.8 too, but that range was 0.5 to 1.6, and it predicted the changes between one laboratory's films no better than assuming none. In–Zn and In–Ga–Zn oxides read 0.45 to 0.75, and no oxide of Hf or Zr could be checked. Other temperatures are nearly unchecked, and the cold values can be much lower still, as Si₃N₄'s was at 100 K.", "numerical_tests": "In tests on three to fourteen oxide cells each, other k-points, a higher cutoff or HSE06 moved the value at 300 K by under 2%. Twice the atoms moved Al₂O₃'s by 2%, and SiO₂'s by −1 ± 8%. VASP's force constants, with our own sum, agreed within 3% in two cells.", "at_300_k_w_per_m_k": 0.798, "its_standard_error_over_the_cells": 0.01, "by_cell_at_300_k_w_per_m_k": {"1": 0.819, "2": 0.777, "3": 0.842, "4": 0.773, "5": 0.79, "6": 0.789}, "thermal_diffusivity_at_300_k_mm2_per_s": 0.332, "by_temperature_w_per_m_k": {"100 K": 0.392, "150 K": 0.545, "200 K": 0.658, "250 K": 0.739, "300 K": 0.798, "400 K": 0.873, "500 K": 0.915, "600 K": 0.94}}, "minimum_thermal_conductivity": {"method": "Cahill and Pohl's formula, for comparison, with the speeds of sound from Voigt's averages of VASP's r²SCAN+rVV10 elastic constants. For those a learned potential proposed how the ions follow a strain.", "known_error": "For about 75 oxides and nitrides, the value at 300 K was a median 1.0 times the measured one, and 0.7 to 1.6 for eight in ten. Such cells' Young's moduli average about a fifth under the measured ones, so the speeds are probably a tenth low.", "longitudinal_and_transverse_speeds_km_per_s": [4.97, 2.61], "at_300_k_w_per_m_k": 0.94, "at_high_temperature_w_per_m_k": 1.0}, "thermodynamics": {"method": "Our harmonic sums over the same r²SCAN+rVV10 modes of our DFT code, at constant volume.", "known_error": "They weren't checked against measurements. They leave out anharmonicity, expansion, the glass transition and the configurational entropy.", "heat_capacity_j_per_g_k": {"100 K": 0.14, "150 K": 0.212, "200 K": 0.269, "250 K": 0.313, "300 K": 0.346, "400 K": 0.389, "500 K": 0.415, "600 K": 0.431}, "vibrational_entropy_at_300_k_j_per_k_and_mole_of_atoms": 18.9, "zero_point_energy_mev_per_atom": 73.8}, "vibrations": {"method": "Our sums over the same harmonic r²SCAN+rVV10 modes and Allen–Feldman diffusivities of our DFT code, with the cells pooled. A participation ratio is 1 where all atoms share a mode's energy equally.", "known_error": "They weren't checked against measurements. In four cells of various glasses, VASP's wavenumbers agreed within about 5 cm⁻¹ (root mean square). So small a cell describes the lowest band poorly, and overstates a localised mode's participation ratio.", "columns": ["per cent of the modes", "their mean diffusivity in mm²/s", "per cent of the conductivity at 300 K", "their mean participation ratio at Γ", "per cent of the infrared intensity at Γ, by the Born charges of every cell"], "by_wavenumber_per_cm": {"0 to 100": [8.5, 0.573, 20.0, 0.22, 0.8], "100 to 200": [17.3, 0.376, 25.8, 0.31, 4.3], "200 to 300": [16.0, 0.297, 17.4, 0.38, 14.2], "300 to 400": [13.7, 0.281, 12.7, 0.36, 21.4], "400 to 500": [13.4, 0.281, 10.7, 0.33, 20.6], "500 to 600": [11.4, 0.26, 7.1, 0.31, 12.9], "600 to 700": [6.8, 0.294, 3.9, 0.25, 6.2], "700 to 800": [4.9, 0.204, 1.6, 0.16, 4.8], "800 to 900": [3.1, 0.112, 0.4, 0.08, 4.6], "900 to 1000": [2.8, 0.081, 0.2, 0.06, 5.0], "1000 to 1100": [1.6, 0.111, 0.1, 0.04, 4.4], "1100 to 1200": [0.3, 0.113, 0.0, 0.03, 0.8]}}, "dielectric_response": {"method": "Perturbation theory in r²SCAN+rVV10 by our DFT code, on a shifted 2×2×2 mesh, with the ions' part from the harmonic modes at Γ. One soft mode can dominate that part in a cell, so these are medians over every cell.", "known_error": "These weren't themselves checked against measurements. In 356 oxide cells both constants were a median 2% above those of a method in VASP, whose static constant erred by about 25% against measured oxides. That one was 1.6 to 1.8 times too high for five of nine films with much La or Zr, and only 0.4 to 0.6 of the four highest measured constants, those of Nb₂O₅, SrTa₂O₆, LaLuO₃ and a bismuth borate.", "electronic_dielectric_constant": 4.09, "static_dielectric_constant": 17.9, "mean_born_charges_e": {"Hf": 4.96, "O": -2.37, "Si": 3.6, "Zr": 5.05}}, "run_times": ["r²SCAN+rVV10 relaxation, perturbation theory with a field and Allen–Feldman sums in our DFT code, 6 runs (99 to 102 atoms): 689 to 900 s each on 16 vCPUs (AMD EPYC)."]}